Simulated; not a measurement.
{"formula": "LaYPd4Sn2", "space_group": "P-6m2", "property": "Bader charges", "method": {"name": "r²SCAN, with Bader's analysis of the density", "program": "our DFT code", "known_error": "In our tests on over 100 crystals, our DFT code's and VASP's mean charges of an element differed by 0.01 e in the median, and by about 0.3 e at most, in perchlorates, where our DFT code's match a calculation with all the electrons."}, "notes": ["A Bader charge is not an oxidation state: in a salt it's usually smaller, and in an alloy it also counts how the atoms share the space.", "Our own script averages the atoms' charges, and gives any maximum of the density on a bond between two like atoms of a non-metal or metalloid to those atoms.", "Electrons between the atoms, as in an electride, count as an atom's unless the density has a maximum there.", "The values leave out spin–orbit coupling."], "values": {"mean_charges_e": {"La": 1.58, "Y": 1.78, "Pd": -0.89, "Sn": 0.1}, "mean_basin_volumes_Å3": {"La": 21.5, "Y": 15.1, "Pd": 21.5, "Sn": 23.0}}, "structure": {"cell": {"a": 4.613, "c": 9.151}, "sites": [["La", "1a", 0, 0, 0], ["Y", "1d", "1/3", "2/3", 0.5], ["Pd", "2g", 0, 0, 0.338], ["Pd", "2h", "1/3", "2/3", 0.1773], ["Sn", "2i", "2/3", "1/3", 0.2668]], "relaxed_in": "r²SCAN", "starting_structure": "a calculated one from the Open Quantum Materials Database"}, "ground_state": {"method": "r²SCAN", "program": "our DFT code", "energy_above_hull_meV_per_atom": 19, "magnetic_order": "none"}, "run_times": {"this_property": ["Our DFT code, r²SCAN single point with Bader charges (8 atoms, 726 k-points): 31 s on 4 vCPUs (AMD EPYC)."]}}